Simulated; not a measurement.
{"formula": "Ti4Fe2Ga5", "space_group": "P2/m", "property": "electric field gradients and quadrupole couplings", "method": {"name": "r²SCAN", "program": "dft", "known_error": "In our tests on 74 crystals, none a known magnet or with a U, 83 quadrupole couplings lay typically 10% from the measured ones, but small ones can be far off, and in four salts with nearly degenerate d orbitals Fe's Mössbauer splittings were mostly 1.6 to 3 times too large."}, "notes": ["The gradients are for atoms at rest. Vzz is the tensor's principal value of largest size. A coupling is the size of eQVzz/h, for the isotope's tabulated quadrupole moment Q (Stone, IAEA, INDC(NDS)-0833, 2021). A site's number counts its element's sites in the structure's order.", "The gradients are those of the magnetic state, whose order, uneven filling of the orbitals or slight distortion can give a site a gradient or an asymmetry that the structure's symmetry forbids. Where it makes a site's atoms differ, the largest is given. An NQR line leaves out the hyperfine field of that order, which would split it.", "The remaining notes are on the crystal's structure and ground state.", "r²SCAN puts the magnetic metals Cr, Fe and Co too low in energy beside many of their compounds, so one that has been made can seem unstable, most of all where that element is among its competing phases.", "r²SCAN can give a metal moments that are too large, or that the real one lacks, and can choose the wrong order."], "caution": "Some of these results are doubtful; see the notes after them.", "structure": {"cell": {"a": 6.688, "b": 3.001, "c": 8.304, "beta": 94.98}, "sites": [["Ti", "2m", 0.276, 0, 0.5609], ["Ti", "2m", 0.3208, 0, 0.1429], ["Fe", "2n", 0.4261, 0.5, 0.3614], ["Ga", "1b", 0, 0.5, 0], ["Ga", "2n", 0.0455, 0.5, 0.3244], ["Ga", "2n", 0.3343, 0.5, 0.855]], "relaxed_in": "r²SCAN", "starting_structure": "a calculated one from the Alexandria database"}, "values": {"sites": {"Ti1": {"Vzz_1e21_V_per_m2": 3.07, "asymmetry": 0.49, "isotope": "49Ti", "quadrupole_coupling_size_MHz": 18.4, "highest_NQR_line_MHz": 3.84}, "Ti2": {"Vzz_1e21_V_per_m2": 2.87, "asymmetry": 0.72, "isotope": "49Ti", "quadrupole_coupling_size_MHz": 17.1, "highest_NQR_line_MHz": 3.47}, "Fe": {"Vzz_1e21_V_per_m2": -3.04, "asymmetry": 0.55}, "Ga1": {"Vzz_1e21_V_per_m2": -9.0, "asymmetry": 0.27, "Vzz_axis": "at 57° to its shortest bond (to Ga)", "isotope": "69Ga", "quadrupole_coupling_size_MHz": 37.2, "highest_NQR_line_MHz": 18.8}, "Ga2": {"Vzz_1e21_V_per_m2": -7.72, "asymmetry": 0.03, "Vzz_axis": "towards a neighbouring Fe", "isotope": "69Ga", "quadrupole_coupling_size_MHz": 31.9, "highest_NQR_line_MHz": 16.0}, "Ga3": {"Vzz_1e21_V_per_m2": -7.6, "asymmetry": 0.05, "Vzz_axis": "towards a neighbouring Fe", "isotope": "69Ga", "quadrupole_coupling_size_MHz": 31.4, "highest_NQR_line_MHz": 15.7}}}, "ground_state": {"method": "r²SCAN", "program": "dft", "energy_above_hull_meV_per_atom": 84, "magnetic_order": "ferromagnetic"}, "notes_on_the_results": {"notes": ["By Löwdin's projections, Ga1's p orbital along the axis of Vzz holds 0.91 electrons, and the two across it 0.69 each on average; Ga2's p orbital along the axis of Vzz holds 0.93 electrons, and the two across it 0.74 each on average; Ga3's p orbital along the axis of Vzz holds 0.91 electrons, and the two across it 0.75 each on average. These counts move charge from anions to cations, so they compare only between sites with like neighbours, and to about 0.03 electron. In our tests such counts followed large changes of a gradient, but not always those of about 10%.", "At Ti1, Ti2 and Fe, a coarser mesh of k-points may change the gradient by up to a quarter, or by 0.04 × 10²¹ V/m² where it is small."]}, "run_times": {"this_property": ["r²SCAN single point with electric field gradients, 2 runs (11 atoms, spin-polarised): 84 s (540 k-points) and 2.8 min (1,176 k-points) on 16 vCPUs (AMD EPYC).", "r²SCAN single point (11 atoms, 576 k-points, spin-polarised): 1.8 min on 16 vCPUs (AMD EPYC).", "Together these used 96 vCPU-minutes."]}}